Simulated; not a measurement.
{"formula": "C18H14O", "space_group": "P-1", "property": "Bader charges", "method": {"name": "r²SCAN+rVV10, with Bader's analysis of the density", "program": "our DFT code", "known_error": "In our tests on over 100 crystals, our DFT code's and VASP's mean charges of an element differed by 0.01 e in the median, and by about 0.3 e at most, in perchlorates, where our DFT code's match a calculation with all the electrons."}, "notes": ["Sites are numbered by element in the order of the structure's list, and are given only where an element's atoms differ by 0.05 e or more.", "A Bader charge is not an oxidation state: in a salt it's usually smaller, and in an alloy it also counts how the atoms share the space.", "Our own script averages the atoms' charges, and gives any maximum of the density on a bond between two like atoms of a non-metal or metalloid to those atoms."], "caution": "The crystal's structure or ground state is in some doubt; see the notes after the results.", "structure": {"cell": {"a": 8.592, "b": 9.142, "c": 9, "alpha": 66.95, "beta": 72.8, "gamma": 75.32}, "sites": [["C", "2i", 0.0045, 0.3052, 0.3859], ["C", "2i", 0.1502, 0.6592, 0.4952], ["C", "2i", 0.2026, 0.798, 0.348], ["C", "2i", 0.2078, 0.6878, 0.0819], ["C", "2i", 0.2065, 0.6453, 0.9527], ["C", "2i", 0.2098, 0.086, 0.7778], ["C", "2i", 0.2146, 0.1268, 0.9071], ["C", "2i", 0.2431, 0.5138, 0.517], ["C", "2i", 0.3513, 0.7328, 0.0896], ["C", "2i", 0.3482, 0.6457, 0.8226], ["C", "2i", 0.357, 0.7771, 0.2202], ["C", "2i", 0.348, 0.0941, 0.6431], ["C", "2i", 0.3574, 0.1764, 0.9099], ["C", "2i", 0.3647, 0.2174, 0.0413], ["C", "2i", 0.4876, 0.6902, 0.8245], ["C", "2i", 0.4945, 0.7353, 0.9563], ["C", "2i", 0.4883, 0.1398, 0.6417], ["C", "2i", 0.5009, 0.8194, 0.225], ["H", "2i", 0.0038, 0.7915, 0.6528], ["H", "2i", 0.0305, 0.4122, 0.278], ["H", "2i", 0.1092, 0.2609, 0.446], ["H", "2i", 0.0982, 0.688, 0.1801], ["H", "2i", 0.096, 0.6111, 0.949], ["H", "2i", 0.1012, 0.047, 0.7769], ["H", "2i", 0.1104, 0.1196, 1.012], ["H", "2i", 0.21, 0.4101, 0.625], ["H", "2i", 0.2589, 0.2099, 0.1446], ["H", "2i", 0.3554, 0.4957, 0.427], ["H", "2i", 0.3451, 0.6092, 0.7226], ["H", "2i", 0.3419, 0.0636, 0.5403], ["H", "2i", 0.4071, 0.854, 0.4626], ["H", "2i", 0.4031, 0.3089, 0.2746], ["O", "2i", 0.1221, 0.9326, 0.3296]], "relaxed_in": "r²SCAN+rVV10", "starting_structure": "a measured one from the Crystallography Open Database"}, "values": {"mean_charges_e": {"C": 0.02, "H": 0.05, "O": -1.17}, "charges_of_unlike_sites_e": {"C1": -0.02, "C2": -0.04, "C3": 1.0, "C4": -0.04, "C5": -0.04, "C6": -0.05, "C7": -0.05, "C8": -0.09, "C9": 0.0, "C10": -0.03, "C11": -0.05, "C12": -0.04, "C13": -0.01, "C14": -0.03, "C15": -0.03, "C16": 0.0, "C17": -0.05, "C18": -0.01, "H1": 0.07, "H2": 0.02, "H3": 0.03, "H4": 0.04, "H5": 0.04, "H6": 0.08, "H7": 0.07, "H8": 0.08, "H9": 0.06, "H10": 0.07, "H11": 0.05, "H12": 0.05, "H13": 0.04, "H14": 0.04}, "mean_basin_volumes_Å3": {"C": 10.5, "H": 6.8, "O": 18.2}}, "ground_state": {"method": "r²SCAN+rVV10", "program": "our DFT code", "energy_above_hull_meV_per_atom": 183, "magnetic_order": "none"}, "notes_on_the_results": {"notes": ["The remaining notes are on the crystal's structure and ground state.", "In our tests on crystals of molecules, so narrow a gap in r²SCAN+rVV10 was typically 25 to 40% narrower than HSE06's, which may itself be too narrow."]}, "run_times": {"this_property": ["Our DFT code, r²SCAN+rVV10 single point with Bader charges (66 atoms, 64 k-points): 18 s on 16 vCPUs (AMD EPYC)."]}}